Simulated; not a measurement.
{"film": "amorphous In–Zn oxide (In:Zn = 1:3)", "defect": "one added H", "method": "Plane-wave PAW DFT in VASP 6.6.1, with the potentials In_d, Ga_d_GW, Zn, O and H, at 450 eV, in a periodic amorphous cell of about 72 metal atoms, made self-consistent at the one k-point (¼, ¼, ¼). Each run begins with a rough one in PBEsol, which in a charged cell gives a BRMIX warning, as it starts from neutral atoms. Every run is a single point at a structure that r²SCAN relaxed in our DFT code, in a cell that a learned potential had quenched. A defect's structure is a minimum from a search about one site. It needn't be the lowest there, nor its charge the stable one. The cell has one defect for about 100 O, and a uniform background cancels any charge. Its O are matched to the perfect film's by the least movement, which also names any vacant site, and a distance from the defect is from the nearest of that site and its H. r²SCAN and LAK are meta-GGAs, and HSE06 is a screened hybrid. A shift is a core electron's binding energy, as XPS sees it, less its element's mean in the perfect cell. An initial-state shift has no hole, and is that of the depth of r²SCAN's 1s level, for the metals too. A shift with the hole comes from the cost in total energy of taking an electron from one atom's O 1s, In 3d, Ga 2p or Zn 2p shell and out of the cell, while the valence electrons relax, without spin, and the atoms and the other core electrons are held. That cost less the 1s level's depth is set against its mean over eight O, or two atoms of that metal, drawn at random from the perfect cell, and the difference is added to the initial-state shift. A defect's cell is aligned with the perfect one on the levels of the half of the atoms that lie furthest from the defect. The atoms described are any hydroxyl's O, the nearest metal to any H on metal and, where electrons are trapped, the nearby metal or pair of metals whose spheres gain most s electrons in r²SCAN. Beside an H, those must also match the metals that hold the electrons in our DFT code. If that leaves no O or no metal, the most changed one is added, which is that within 4 Å whose 1s level the defect moves most, up or down. In, Ga and Zn count as bonded to O within 2.65, 2.35 and 2.5 Å, and to H within 2.45, 2.2 and 2.25, and H to O within 1.3.", "film's_making": "The film is modelled by 7 cubic, periodic and stoichiometric cells of 153 atoms, with no surface and no hydrogen of their own. A learned potential cooled each from a melt, at 30 K/ps from 1,900 to 700 K, at no pressure. Most compositions were cooled more slowly, but those like this one then tend to crystallise. 3 more of this film's cells were dropped for beginning to crystallise. r²SCAN relaxed the cells to zero pressure, though a cube keeps a shear stress of about 1 GPa, and aged them: it put a vacancy (neutral, and +2) or a proton at each O, or a hydride beside each metal atom, relaxed, undid that and relaxed again, and kept any form that was over 0.04 eV lower with no O–O or metal–metal bond. A wider search can still find lower ones. A sputtered or ALD film isn't made so, and its structure may differ.", "known_errors": "An initial-state shift can have the wrong sign beside a defect: in our first 450 or so defects, r²SCAN's hole added 0.4 to 1.0 eV at a hydroxyl, and took 0.3 to 1.0 eV from a metal with trapped electrons, 0.2 ± 0.1 from a hydride's metal and 0.1 ± 0.2 from an O beside a vacancy. Beside a charged defect that was alone, with no free carriers, the shifts would be roughly 0.2 eV higher for each positive charge and lower for each negative one, which can be 100% of them, and that isn't added. The few drawn atoms leave the zero of the shifts with a hole unsure by about 0.04 eV, or 8% of a shift of 0.5 eV. In five defects' cells, a cutoff of 600 eV or four k-points moved r²SCAN's shifts by at most 0.01 eV, or 2% of their mean size. Between gases, such shifts were within about 5% of those of PySCF with all electrons, though each metal had only two or three gases. No larger cell was tried, and no second code has repeated a film.", "lab_check": "Against hydroxyls' measured O 1s shifts in eight crystalline hydroxides and oxyhydroxides, r²SCAN's were 14% (0.16 eV) off on average, mostly too small, which passes our bar of 25%. LAK's and HSE06's were 12% off. In amorphous InGaZnO₄, ZnGa₂O₄ and ZnAl₂O₄, seven separations of O 1s from a metal's line, less the same in that metal's own oxide, were 92% (0.23 eV) off in r²SCAN, which misses that bar, though the sources themselves scatter by 0.1 to 0.3 eV. The shifts of metal–metal bonds in GaSe and InSe had the right sign and were 33% too small, but are too few for a test. No shift at a vacancy or a hydride was checked.", "series": "XPS shifts: added H atoms in amorphous In–Zn oxide (In:Zn = 1:3)", "cell": {"name": "cell 6, site 74", "atoms_with_no_defect": "In18 Zn54 O81", "side_Å": 12.46, "film's_density_g/cm³": 6.03}, "charge": "−1", "hydrogen_is": "a hydroxyl", "atoms_within_4_Å_of_the_defect_or_described_below,_by_their_numbers_in_this_cell,_xyz_in_Å": "H 153: 0.00 0.00 0.00; O 106: -0.91 -0.26 -0.18; Zn 48: -0.95 -0.74 -2.12; O 74: 1.21 -2.26 0.47; O 122: 1.68 0.59 1.99; Zn 40: -1.77 0.43 1.97; Zn 45: 1.00 -1.24 2.18; In 12: -1.02 -2.49 0.57; O 131: 1.51 2.25 -0.66; O 105: -0.92 -1.32 2.37; In 10: -0.73 2.71 -0.65; O 95: -1.12 2.23 1.45; Zn 21: 2.82 1.37 0.57; Zn 70: 0.62 2.14 2.29; O 129: 0.54 0.04 -3.21; O 124: -1.22 -2.59 -1.58; Zn 63: 1.27 1.68 -2.51; Zn 68: 2.95 -1.69 -0.37; Zn 62: -2.51 1.57 -2.52; O 103: -3.62 0.32 1.48; O 79: 3.97 0.01 -0.16", "about_this_form": ["In r²SCAN this form's highest filled level lies over the conduction edge or within 0.3 eV of it, so in a larger cell the band may take its electrons.", "Its H is bonded as at charge +1, and metals nearby trap the two further electrons. Except in Ga-rich films with no In, such forms nearly always lie over their site's form at +1 in HSE06, even with the Fermi level at the conduction edge.", "The film doesn't go back once this defect is undone, so its changes include a lasting rearrangement."], "atoms": [{"line": "O 1s of atom 106", "is": "a hydroxyl's O", "neighbours_(and_how_many_O_each_metal_has)": "Zn at 1.99 Å (4 O), In at 2.35 Å (6 O), Zn at 2.42 Å (5 O); H at 0.968 Å", "from_the_defect_Å": 0.97, "in_the_perfect_film": "Zn at 1.96 Å (4 O), Zn at 1.97 Å (4 O), In at 2.05 Å (5 O), Zn at 2.41 Å (5 O)", "moved_from_there_Å": 1.96, "initial-state_shift_in_r²SCAN_eV": 0.32, "of_which_the_change_from_the_perfect_film_eV": 0.87, "shift_with_the_hole_eV": {"r²SCAN": 0.98, "LAK": 1.09, "HSE06": 0.91}}, {"line": "In 3d of atom 10", "is": "a metal with a share of the trapped electrons", "neighbours": "O at 2.19, 2.22, 2.29 and 2.38 Å; nearest metal Zn at 2.82 Å", "from_the_defect_Å": 2.88, "in_the_perfect_film": "O at 2.05, 2.12, 2.14, 2.18 and 2.24 Å; nearest metal Zn at 2.93 Å", "moved_from_there_Å": 0.35, "s_electrons_gained_in_r²SCAN": 0.17, "initial-state_shift_in_r²SCAN_eV": 0.17, "of_which_the_change_from_the_perfect_film_eV": 0.19, "shift_with_the_hole_eV": {"r²SCAN": -0.71, "LAK": -0.74, "HSE06": -0.88}}, {"line": "Zn 2p of atom 62", "is": "a metal with a share of the trapped electrons", "neighbours": "O at 1.98, 1.98 and 2.00 Å; nearest metal In at 2.82 Å", "from_the_defect_Å": 3.89, "in_the_perfect_film": "O at 1.97, 1.99, 2.00 and 2.00 Å; nearest metal Zn at 2.75 Å", "moved_from_there_Å": 0.23, "s_electrons_gained_in_r²SCAN": 0.05, "initial-state_shift_in_r²SCAN_eV": 0.55, "of_which_the_change_from_the_perfect_film_eV": 0.83, "shift_with_the_hole_eV": {"r²SCAN": -0.22, "LAK": -0.32, "HSE06": -0.33}}], "other_atoms_within_4_Å": {"columns": "the atom (and its neighbours), its distance from the defect in Å, its initial-state shift in r²SCAN, and the change in that from the perfect film, in eV", "rows": ["Zn 48 (4 O) 2.43 0.07 0.14", "O 74 (In2Zn2) 2.61 0.11 -0.09", "O 122 (Zn4) 2.67 0.18 -0.02", "Zn 40 (5 O, was 4 O) 2.68 -0.25 -0.17", "Zn 45 (4 O) 2.70 0.06 -0.01", "In 12 (6 O, was 5 O) 2.75 -0.19 -0.28", "O 131 (In2Zn2) 2.79 -0.09 -0.03", "O 105 (InZn3) 2.86 -0.10 -0.38", "O 95 (InZn3) 2.88 0.20 -0.22", "Zn 21 (4 O) 3.19 -0.16 0.02", "Zn 70 (4 O) 3.19 -0.27 -0.07", "O 129 (Zn4) 3.25 0.31 0.33", "O 124 (InZn3) 3.27 -0.02 -0.53", "Zn 63 (4 O, was 5 O) 3.28 0.35 0.17", "Zn 68 (4 O) 3.42 0.24 -0.01", "O 103 (Zn4) 3.92 -0.25 -0.10", "O 79 (Zn4) 3.97 0.09 -0.01"]}, "initial-state_shifts_in_r²SCAN_of_the_cell's_80_O_other_than_a_hydroxyl's": {"mean_change_from_the_perfect_film_of_the_9_within_4_Å_eV": -0.12, "greatest_eV": {"here": 0.81, "at_the_same_sites_in_the_perfect_film": 0.81}, "number_over_+0.8_eV": {"here": 1, "at_the_same_sites_in_the_perfect_film": 1}}, "rough_addition_to_the_shifts_beside_the_defect_if_it_were_alone,_with_no_background_or_free_carriers,_as_a_point_charge_in_the_film's_calculated_static_permittivity_eV": -0.21, "mean_seconds_for_one_hole_on_16_vCPUs,_with_the_last_two_starting_from_r²SCAN's_orbitals": {"the start in PBEsol": 215, "r²SCAN": 388, "LAK": 435, "HSE06": 2087}, "run_times": ["r²SCAN ground state, with core levels and field gradients, in VASP, 2 runs (153 to 154 atoms): 536 to 571 s each on 16 vCPUs (AMD EPYC, Intel Xeon).", "single points with a core hole in r²SCAN, then LAK, then HSE06, in VASP, 3 runs (154 atoms): 2,991 to 3,261 s each on 16 vCPUs (AMD EPYC, Intel Xeon).", "LAK ground state, with core levels and field gradients, in VASP (154 atoms): 1,059 s on 16 vCPUs (AMD EPYC).", "HSE06 ground state, with core levels and field gradients, in VASP (154 atoms): 2,972 s on 16 vCPUs (AMD EPYC)."]}